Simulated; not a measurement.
{"formula": "La2SiO5", "space_group": "P2_1/c", "property": "electronic permittivity and Born charges", "method": {"name": "HSE06 perturbation theory, with the ions held, on the structure from r²SCAN", "program": "dft", "known_error": "In our tests of HSE06 on 19 crystals without moments, the electronic permittivity was typically 2% from the measured one, and at worst 35% too low."}, "notes": ["The indices and the reflectance, at normal incidence, hold well below the gap and above the vibrations, and the polarisability is by Clausius and Mossotti's relation. A single permittivity is a mean over directions, and the single index and the reflectance follow from the mean electronic permittivity. The principal indices are listed lowest first, and the birefringence is their spread.", "Tensors have x along a and y in the plane of a and b, and a Born tensor is that of the atom at its site's listed position, with a row for each direction of the field. An element's sites are numbered in the structure's order.", "The structure's stability wasn't tested in HSE06.", "The remaining notes are on the crystal's structure and ground state.", "The gap in r²SCAN is typically 20 to 30% too narrow, by our tests."], "caution": "The crystal's structure or ground state is in some doubt; see the notes after the results.", "structure": {"cell": {"a": 9.306, "b": 7.591, "c": 7.023, "beta": 108.85}, "sites": [["La", "4e", 0.0106, 0.125, 0.233], ["La", "4e", 0.3895, 0.1566, 0.0946], ["Si", "4e", 0.299, 0.5756, 0.0421], ["O", "4e", 0.112, 0.1269, 0.9531], ["O", "4e", 0.1207, 0.6314, 0.9945], ["O", "4e", 0.2916, 0.0724, 0.3674], ["O", "4e", 0.3656, 0.0371, 0.7514], ["O", "4e", 0.4087, 0.7414, 0.053]], "relaxed_in": "r²SCAN", "starting_structure": "a calculated one from the Materials Project"}, "values": {"electronic_permittivity": 3.43, "refractive_index": 1.85, "principal_refractive_indices": [1.837, 1.841, 1.876], "birefringence": 0.039, "reflectance_below_the_gap": 0.089, "electronic_polarisability_Å3_per_formula_unit": 12.5, "electronic_permittivity_tensor": [[3.39, 0, 0.05], [0, 3.39, 0], [0.05, 0, 3.5]], "born_charges_e": [{"site": "La1", "mean": 3.98, "tensor": [[3.53, 0.04, -0.09], [0.19, 4.17, 0.35], [-0.1, 0.37, 4.25]]}, {"site": "La2", "mean": 4.06, "tensor": [[4.27, -0.09, -0.05], [-0.04, 3.58, -0.08], [-0.06, -0.07, 4.32]]}, {"site": "Si", "mean": 3.16, "tensor": [[3.27, 0.24, 0.41], [0.02, 3.23, 0.13], [0.41, 0.15, 2.97]]}, {"site": "O1", "mean": -2.62, "tensor": [[-2.55, -0.33, -0.15], [-0.29, -2.64, -0.04], [-0.14, -0.02, -2.67]]}, {"site": "O2", "mean": -2.17, "tensor": [[-2.51, 0.39, -0.1], [0.44, -1.99, 0.12], [-0.1, 0.08, -2.0]]}, {"site": "O3", "mean": -2.17, "tensor": [[-2.11, -0.21, 0.13], [-0.25, -2.0, 0.41], [0.14, 0.43, -2.41]]}, {"site": "O4", "mean": -2.17, "tensor": [[-1.61, 0.25, -0.07], [0.18, -2.24, -0.26], [-0.08, -0.28, -2.67]]}, {"site": "O5", "mean": -2.06, "tensor": [[-2.28, -0.6, -0.08], [-0.62, -2.11, 0.15], [-0.06, 0.17, -1.78]]}]}, "measured": ["Measured: refractive index 1.875 (at 589 nm, greatest principal value).", "Measured: refractive index 1.855 (at 589 nm, middle principal value)."], "ground_state": {"method": "r²SCAN", "program": "dft", "energy_above_hull_meV_per_atom": 0, "magnetic_order": "none"}, "notes_on_the_results": {"notes": ["The remaining notes are on the crystal's structure and ground state.", "Learned potentials relaxed some other structures of this formula and put them higher, and DFT didn't calculate them, so one may still be lower."]}, "run_times": {"this_property": ["HSE06 single point (32 atoms, 6 k-points): 74 s on 16 vCPUs (AMD EPYC).", "HSE06 DFPT permittivity and Born charges with their ground state (32 atoms, 6 k-points): 12 min on 16 vCPUs (Intel Xeon).", "Together these used 3.6 vCPU-hours."]}}